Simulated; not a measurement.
{"material": "amorphous As₁₄Se₈₆", "family": "infrared chalcogenide glasses", "design": {"base": "Se", "second": "As", "second_percent": 14, "third": null, "third_percent": 0, "fourth": null, "fourth_percent": 0}, "nominal_atomic_percent": {"As": 14.0, "Se": 86.0}, "method": "One cell of this glass, which learned potentials quenched from the melt and DFT then relaxed. One cell's values scatter about the glass's. The melts were cooled under a load, which was chosen to bring six trial glasses near their measured densities. So fast a quench leaves more disorder than a real glass has, and the composition may really crystallise or unmix. VASP then calculated the cells in r²SCAN+rVV10 at one k-point, without spin. A cell counts as relaxed if no force is over 0.15 eV/Å. A learned potential proposes how the ions follow a strain or a field, and directions in which it slides are pinned. That can leave one cell's modulus a fifth too high. The moduli are Voigt's averages, an upper bound. Neighbours are counted within 0.4 Å of the sum of their covalent radii but not across four-membered rings, and their means are over the atoms. The mean bond length averages each kind of bond's median. The formation energy is from the elements' crystals and molecules, whose runs had their own cutoff and k-meshes, with no correction. The electrons' responses are plain r²SCAN's. The spectrum is of independent electrons on a finer mesh, with the empty bands raised by HSE06's shift. Tauc's line is fitted where α is 100,000 to 400,000 per cm. The index is at 1550 nm, from that spectrum alone. The index leaves out the defects' absorption, below the Tauc gap or under 0.25 eV in r²SCAN. A nearly gapless cell's index can be a fifth from the others'.", "check_against_measurements": {"summary": "Against measurements on chalcogenide films and glasses, this method's mean error, and its root-mean-square error in a change, were: density 3% low and 4% (32 cases, and 1 with no value); Young's modulus 14% low and 20% (32 cases); index 7% high and 11% (18 cases); dielectric constant κ 4% high and 24% (8 cases, and 2 with no value); Tauc gap 22% low and 29% (27 cases). Over amorphous materials of all sorts, they were 1% high and 2% for 50 bond lengths, and 1% high and 13% for 53 coordination numbers. Between like materials the Tauc gap did no better than predicting no change. There were too few cases to judge dielectric constant κ. No formation energy or thermal conductivity was compared.", "properties": {"density": {"bar": "met", "least_change_taken_as_resolved": "10%"}, "Young's modulus": {"bar": "missed, with an error in a change of 20%, against a bar of 13% and 44% for predicting no change", "least_change_taken_as_resolved": "22%"}, "refractive index": {"bar": "missed, with an error in a change of 11%, against a bar of 3.5% and 22% for predicting no change", "least_change_taken_as_resolved": "13%"}, "mean bond length": {"bar": "missed, with an error in a change of 2.7% among films, against a bar of 2% and 22% for predicting no change", "least_change_taken_as_resolved": "4%"}, "mean coordination number": {"bar": "missed, with an error in a change of 13% (15% among films), against a bar of 10% and 69% for predicting no change", "least_change_taken_as_resolved": "17%"}}, "failed": {"Tauc gap, between like materials": "an error in a change of 29%, against a bar of 9% and 24% for predicting no change"}}, "atoms_in_the_cell": {"As": 14, "Se": 86}, "density_g_per_cm3": 4.138, "youngs_modulus_gpa": 10.359, "mean_coordination": 2.14, "mean_bond_length_angstrom": 2.385, "formation_energy_ev_per_atom": 0.05, "bulk_modulus_gpa": 9.415, "shear_modulus_gpa": 3.934, "failures": [], "structure_from_the_learned_potential": {"cubic_cell_side_angstrom": 14.415, "positions_angstrom": {"As": [[1.079, 10.856, 2.44], [11.953, 12.835, 6.289], [1.144, 4.947, 3.337], [3.475, 4.157, 10.742], [12.574, 11.427, 10.932], [9.492, 5.22, 12.89], [0.242, 6.827, 0.509], [7.997, 6.272, 9.135], [6.4, 11.298, 5.722], [8.631, 12.115, 3.211], [13.589, 0.175, 3.321], [8.746, 8.883, 1.295], [7.033, 7.892, 6.06], [3.351, 11.039, 14.206]], "Se": [[0.891, 2.358, 6.722], [7.321, 2.862, 0.187], [8.607, 3.03, 12.545], [5.882, 11.686, 8.138], [10.564, 7.413, 0.579], [4.594, 0.953, 3.844], [10.005, 10.554, 12.841], [11.148, 3.591, 4.039], [3.623, 1.762, 11.213], [11.561, 6.502, 10.318], [3.049, 10.266, 5.427], [11.717, 10.457, 6.039], [1.375, 14.21, 0.422], [5.253, 6.344, 3.218], [12.84, 1.673, 14.143], [7.476, 3.114, 3.173], [3.651, 2.433, 2.285], [14.37, 13.106, 6.581], [1.239, 9.97, 0.156], [6.804, 10.777, 2.659], [13.096, 1.538, 6.331], [6.403, 11.874, 13.687], [8.787, 9.798, 8.301], [2.969, 11.932, 12.036], [0.577, 6.314, 12.565], [11.135, 9.984, 8.255], [12.615, 3.876, 13.367], [5.162, 4.961, 7.752], [2.814, 6.978, 12.471], [11.699, 13.22, 3.934], [3.179, 12.994, 1.263], [9.356, 1.982, 3.831], [2.8, 9.348, 3.283], [12.266, 7.155, 5.171], [0.626, 8.805, 10.327], [1.227, 5.636, 6.718], [9.925, 1.104, 8.174], [2.364, 8.486, 8.806], [11.202, 1.624, 1.424], [0.551, 2.854, 10.527], [9.03, 6.908, 7.08], [13.082, 5.048, 0.957], [2.822, 5.081, 5.07], [7.469, 6.524, 12.428], [5.868, 2.32, 5.232], [8.115, 14.002, 1.72], [5.722, 4.508, 9.971], [1.346, 2.642, 2.64], [9.505, 5.33, 0.895], [6.966, 5.894, 4.727], [13.757, 13.3, 1.25], [6.372, 6.701, 1.144], [5.054, 8.571, 0.371], [8.324, 8.024, 10.761], [0.901, 13.258, 4.451], [7.827, 13.159, 5.294], [5.98, 1.023, 14.133], [14.141, 10.731, 9.254], [8.1, 2.129, 9.158], [10.012, 14.173, 0.434], [9.892, 4.903, 9.781], [14.126, 12.172, 12.581], [13.339, 9.865, 2.977], [10.716, 13.89, 9.714], [5.331, 7.351, 7.723], [9.165, 8.848, 3.702], [7.978, 11.888, 9.149], [5.277, 12.594, 11.773], [2.309, 5.997, 1.518], [3.801, 1.736, 13.556], [6.381, 0.566, 8.48], [10.288, 6.776, 4.005], [10.297, 10.714, 0.745], [13.095, 14.225, 9.563], [12.958, 3.374, 9.551], [13.944, 7.653, 3.619], [13.19, 5.626, 8.879], [14.208, 14.381, 11.612], [4.248, 12.278, 5.222], [3.805, 4.904, 12.989], [11.905, 9.391, 12.068], [1.563, 1.511, 8.749], [4.737, 1.775, 7.43], [6.566, 9.53, 13.269], [1.211, 7.974, 6.82], [11.802, 3.533, 6.257]]}}, "structure_relaxed_by_dft": {"cubic_cell_side_angstrom": 14.653, "positions_angstrom": {"As": [[1.042, 10.725, 2.467], [11.829, 13.079, 6.623], [1.359, 4.895, 3.439], [3.427, 4.176, 10.784], [12.736, 11.78, 11.008], [9.861, 5.426, 13.436], [0.379, 6.796, 0.73], [8.249, 6.248, 9.598], [6.459, 11.52, 5.472], [8.842, 12.493, 3.071], [13.896, 14.363, 3.607], [9.465, 9.035, 1.158], [7.325, 7.88, 6.415], [3.343, 11.193, 14.511]], "Se": [[1.002, 2.36, 6.547], [7.431, 2.916, 0.466], [9.184, 3.097, 13.604], [6.156, 11.875, 7.877], [11.398, 7.69, 0.796], [5.063, 0.982, 3.543], [10.249, 10.807, 13.09], [11.48, 3.618, 3.685], [3.299, 1.762, 11.126], [11.859, 6.525, 10.64], [3.139, 10.181, 5.367], [11.781, 10.749, 6.1], [1.243, 14.185, 0.802], [5.28, 6.765, 3.479], [13.324, 1.539, 0.395], [7.96, 3.816, 2.636], [3.87, 2.421, 2.145], [14.242, 13.404, 6.933], [1.151, 10.174, 0.11], [7.039, 10.967, 2.344], [13.423, 1.658, 6.128], [6.481, 11.829, 0.2], [9.026, 9.893, 8.547], [2.903, 12.448, 12.49], [0.478, 6.464, 12.975], [11.356, 10.106, 8.328], [13.293, 3.595, 13.905], [5.323, 5.09, 7.956], [2.765, 6.886, 12.741], [11.605, 13.94, 4.392], [3.095, 12.998, 1.529], [9.318, 2.601, 4.094], [2.765, 9.192, 3.245], [12.32, 7.475, 5.388], [0.622, 8.98, 10.51], [1.272, 5.699, 6.82], [10.088, 1.442, 8.289], [2.29, 8.639, 8.919], [11.305, 1.347, 1.508], [0.36, 3.1, 10.304], [9.236, 6.793, 7.453], [13.402, 5.065, 1.108], [2.96, 5.235, 5.236], [7.776, 6.51, 12.854], [5.956, 2.454, 5.169], [8.266, 14.421, 1.712], [5.727, 4.494, 10.195], [1.632, 2.552, 2.869], [9.985, 5.826, 1.166], [6.907, 5.985, 4.952], [13.875, 13.117, 1.509], [6.544, 6.902, 1.417], [5.133, 8.27, 0.101], [8.529, 8.044, 11.209], [0.391, 12.67, 4.866], [7.652, 13.538, 4.948], [5.76, 0.175, 13.312], [14.451, 10.987, 9.484], [8.16, 2.357, 9.229], [9.949, 14.524, 0.127], [10.162, 4.937, 10.299], [14.008, 12.8, 12.764], [13.486, 9.668, 2.721], [10.738, 14.49, 9.918], [5.556, 7.463, 8.038], [9.361, 9.043, 3.642], [8.302, 12.19, 8.699], [5.1, 12.978, 11.922], [2.516, 5.899, 1.568], [3.806, 1.433, 13.414], [6.555, 0.734, 8.523], [10.335, 6.991, 4.215], [10.636, 11.142, 0.731], [13.098, 0.021, 9.675], [13.073, 3.615, 9.138], [14.014, 7.621, 3.776], [13.156, 5.927, 8.759], [14.097, 0.345, 11.744], [4.201, 12.262, 5.085], [3.654, 4.731, 13.111], [12.185, 9.768, 12.239], [1.46, 1.632, 8.698], [4.975, 1.874, 7.239], [6.585, 9.768, 13.693], [1.135, 8.047, 6.937], [12.34, 3.795, 5.83]]}}, "run_times": ["melt and quench on a learned NEP in LAMMPS, and an anneal on PET-MAD-S 1.6, 6 runs (100 atoms): 725 to 1,108 s each on 4 vCPUs (AMD EPYC, Intel Xeon).", "r²SCAN+rVV10 relaxation in VASP, 6 runs (100 atoms): 564 to 3,057 s each on 16 vCPUs (AMD EPYC, Intel Xeon).", "r²SCAN response to a field in VASP, 3 runs (100 atoms): 1,364 to 3,310 s each on 16 vCPUs (AMD EPYC, Intel Xeon).", "r²SCAN+rVV10 force constants in VASP, 3 runs (100 atoms): 422 to 781 s each on 16 vCPUs (AMD EPYC, Intel Xeon).", "r²SCAN+rVV10 elastic constants in VASP, 5 runs (100 atoms): 684 to 1,525 s each on 16 vCPUs (AMD EPYC, Intel Xeon).", "HSE06 levels in VASP, 4 runs (100 atoms): 198 to 472 s each on 16 vCPUs (AMD EPYC, Intel Xeon).", "r²SCAN optical spectrum in VASP, 4 runs (100 atoms): 577 to 844 s each on 16 vCPUs (AMD EPYC, Intel Xeon).", "r²SCAN response to a field in VASP, with no result: 3,125 s on 16 vCPUs (Intel Xeon).", "r²SCAN+rVV10 elastic constants in VASP, with no result: 1,231 s on 16 vCPUs (AMD EPYC)."]}